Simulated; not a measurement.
{"formula": "SrIrIn3", "space_group": "Pnma", "property": "electric field gradients and quadrupole couplings", "method": {"name": "r²SCAN", "program": "dft", "known_error": "These runs use's own PAW data, which differ from the ground state's."}, "notes": ["The gradients are for atoms at rest. Vzz is the tensor's principal value of largest size. A coupling is the size of eQVzz/h, for the isotope's tabulated quadrupole moment Q (Stone, IAEA, INDC(NDS)-0833, 2021). A site's number counts its element's sites in the structure's order.", "Spin–orbit coupling is left out, which can move the gradients at and beside Ir and In. In our tests it moved some heavy elements' by next to nothing, and Bi's in Bi₂Se₃ by over half."], "caution": "Some of these results are doubtful; see the notes after them.", "values": {"sites": {"Sr": {"Vzz_1e21_V_per_m2": 4.63, "asymmetry": 0.67, "isotope": "87Sr", "quadrupole_coupling_size_MHz": 34.2, "highest_NQR_line_MHz": 5.48}, "Ir": {"Vzz_1e21_V_per_m2": -3.5, "asymmetry": 0.98, "isotope": "191Ir", "quadrupole_coupling_size_MHz": 69.1, "highest_NQR_line_MHz": 39.7}, "In1": {"Vzz_1e21_V_per_m2": 9.95, "asymmetry": 0.63, "isotope": "115In", "quadrupole_coupling_size_MHz": 186, "highest_NQR_line_MHz": 30.0}, "In2": {"Vzz_1e21_V_per_m2": 12.6, "asymmetry": 0.08, "isotope": "115In", "quadrupole_coupling_size_MHz": 235, "highest_NQR_line_MHz": 39.1}, "In3": {"Vzz_1e21_V_per_m2": -29.2, "asymmetry": 0.18, "isotope": "115In", "quadrupole_coupling_size_MHz": 546, "highest_NQR_line_MHz": 90.7}}}, "structure": {"cell": {"a": 9.166, "b": 4.513, "c": 11.943}, "sites": [["Sr", "4c", 0.195, 0.25, 0.0014], ["Ir", "4c", 0.1103, 0.25, 0.356], ["In", "4c", 0.0566, 0.25, 0.5818], ["In", "4c", 0.3572, 0.25, 0.7156], ["In", "4c", 0.3862, 0.25, 0.2856]], "relaxed_in": "r²SCAN", "starting_structure": "a calculated one from the Alexandria database"}, "ground_state": {"method": "r²SCAN", "program": "dft", "energy_above_hull_meV_per_atom": 18, "magnetic_order": "none"}, "notes_on_the_results": {"notes": ["At Ir, a coarser mesh of k-points changes the gradient by 5%.", "By Löwdin's projections in the DFT code, Ir's d orbitals hold 8.22 electrons, and dxy + dx²−y² − (dxz + dyz)/2 − dz² is +0.04, with z along the axis of Vzz. These counts move charge from anions to cations, so they compare only between sites with like neighbours, and to about 0.03 electron. A positive imbalance makes Vzz more positive, but uneven p orbitals, which aren't counted, often outweigh it.", "The gradient at Ir is less sure than the known error says.", "At Sr, In1, In2 and In3, a coarser mesh of k-points may change the gradient by up to a quarter, or by 0.04 × 10²¹ V/m² where it is small.", "Where the asymmetry is near 1, Vzz's sign and axis say little."]}, "run_times": {"this_property": ["r²SCAN single point with electric field gradients (20 atoms, 400 k-points): 2.4 min on 4 vCPUs (Intel Xeon).", "r²SCAN single point with electric field gradients on a coarser k-mesh as a check (20 atoms, 192 k-points): 2.5 min on 4 vCPUs (Intel Xeon).", "r²SCAN single point (20 atoms, 192 k-points): 40 s on 16 vCPUs (Intel Xeon).", "Together these used 30 vCPU-minutes."]}}